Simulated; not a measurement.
{"formula": "TlMnAlF6", "space_group": "Imma", "property": "band gap", "method": {"name": "HSE06, without phonons or spin–orbit coupling, but for the values that name the coupling", "program": "dft", "known_error": "In our tests on 44 magnetic insulators of 3d metals, HSE06 missed the measured gap, mostly an edge of absorption, by 0.7 eV on average, and was usually too wide."}, "notes": ["HSE06's band edges were sought on its k-mesh, at points where the ground state's bands lie at or near their edges, and where its own levels pointed to a narrower gap. So a place that symmetry doesn't fix is usually taken from those bands, and is only rough.", "Excitations within a partly filled d shell can absorb light far below this gap.", "That is with the moments along c, and is only an estimate, since a magnet's band edges may be other states in the two methods.", "Coordinates of k are in the reciprocal axes of the conventional cell.", "The remaining notes are on the crystal's structure and ground state.", "r²SCAN+U can choose the wrong magnetic order, or give one to a crystal that really has none."], "values": {"band_gap_eV": 4.67, "gap_type": "indirect", "valence_top_at": "near k = (0.5, 0.5, 0.44)", "conduction_bottom_at": "near k = (0.63, 0.01, 0.06)", "least_direct_gap_eV": 4.71, "least_direct_gap_at": "near k = (0.63, 0.01, 0.06)", "band_gap_with_spin_orbit_eV": 4.31, "sizes_of_the_largest_moments_within_atomic_spheres_μB": {"Mn": 4.25}}, "structure": {"cell": {"a": 7.143, "b": 7.284, "c": 10.087}, "sites": [["Tl", "4e", 0, 0.25, 0.6283], ["Mn", "4a", 0, 0, 0], ["Al", "4c", 0.25, 0.25, 0.25], ["F", "4e", 0, 0.25, 0.2773], ["F", "4e", 0, 0.25, 0.8984], ["F", "16j", 0.2264, 0.0754, 0.1258]], "relaxed_in": "r²SCAN+U (U = 1.7 eV on Mn)", "starting_structure": "a guess, made by putting other elements into another crystal's structure, and relaxing or resizing it with learned potentials"}, "ground_state": {"method": "r²SCAN+U", "program": "dft", "energy_above_hull_meV_per_atom": 0, "band_gap_eV": 3.61, "band_gap_with_spin_orbit_eV": 3.24, "magnetic_order": "antiferromagnetic"}, "notes_on_the_results": {"notes": ["The gap with spin–orbit coupling is HSE06's, less the 0.36 eV that the coupling takes from the gap in r²SCAN+U on this structure."]}, "run_times": {"this_property": ["HSE06 single point with band energies (18 atoms, 3×3×3 k-mesh, bands at 7 k-points, spin-polarised): 26 s on 16 vCPUs (AMD EPYC)."]}}